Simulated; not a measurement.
{"formula": "Rb2TcCl6", "space_group": "Fm-3m", "property": "electric field gradients and quadrupole couplings", "method": {"name": "r²SCAN+rVV10", "program": "dft", "known_error": "In our tests on 74 crystals, none a known magnet or with a U, 83 quadrupole couplings lay typically 10% from the measured ones, but small ones can be far off, and in four salts with nearly degenerate d orbitals Fe's Mössbauer splittings were mostly 1.6 to 3 times too large."}, "notes": ["The gradients are for atoms at rest. Vzz is the tensor's principal value of largest size. A coupling is the size of eQVzz/h, for the isotope's tabulated quadrupole moment Q (Stone, IAEA, INDC(NDS)-0833, 2021).", "The gradients are those of the magnetic state, whose order, uneven filling of the orbitals or slight distortion can give a site a gradient or an asymmetry that the structure's symmetry forbids. Where it makes a site's atoms differ, the largest is given. An NQR line leaves out the hyperfine field of that order, which would split it.", "The remaining notes are on the crystal's structure and ground state.", "Without a U, the gap in r²SCAN+rVV10 of a compound with moments on an open d shell can be several times too narrow.", "r²SCAN+rVV10 can choose the wrong magnetic order, or give one to a crystal that really has none."], "values": {"sites": {"Rb": {"Vzz_1e21_V_per_m2": 0.013, "asymmetry": 0.0, "isotope": "87Rb", "quadrupole_coupling_size_MHz": 0.043, "highest_NQR_line_MHz": 0.022}, "Tc": {"Vzz_1e21_V_per_m2": -0.009, "asymmetry": 0.0, "isotope": "99Tc", "quadrupole_coupling_size_MHz": 0.027, "highest_NQR_line_MHz": 0.005}, "Cl": {"Vzz_1e21_V_per_m2": 14.1, "asymmetry": 0.01, "Vzz_axis": "along ⟨100⟩ (towards a neighbouring Tc)", "isotope": "35Cl", "quadrupole_coupling_size_MHz": 27.9, "highest_NQR_line_MHz": 14.0}}}, "structure": {"cell": {"a": 9.867}, "sites": [["Rb", "8c", 0.25, 0.25, 0.25], ["Tc", "4a", 0, 0, 0], ["Cl", "24e", 0.2394, 0, 0]], "relaxed_in": "r²SCAN+rVV10", "starting_structure": "a calculated one from the Materials Project"}, "ground_state": {"method": "r²SCAN+rVV10", "program": "dft", "energy_above_hull_meV_per_atom": 0, "magnetic_order": "antiferromagnetic"}, "notes_on_the_results": {"notes": ["Among the atoms of Cl, Vzz lies along 3 different directions.", "By Löwdin's projections, Cl's p orbital along the axis of Vzz holds 1.65 electrons, and the two across it 1.92 each on average. These counts move charge from anions to cations, so they compare only between sites with like neighbours, and to about 0.03 electron. In our tests such counts followed large changes of a gradient, but not always those of about 10%."]}, "run_times": {"this_property": ["r²SCAN+rVV10 single point with electric field gradients (18 atoms, 108 k-points, spin-polarised): 47 s on 16 vCPUs (Intel Xeon).", "r²SCAN+rVV10 single point (18 atoms, 108 k-points, spin-polarised): 41 s on 16 vCPUs (Intel Xeon).", "Together these used 23 vCPU-minutes."]}}